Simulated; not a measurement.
{"formula": "Sm2ThS5", "space_group": "Pnma", "property": "refractive index and optical absorption", "method": {"name": "r²SCAN by independent particles, moved to HSE06's gap, without excitons, local fields, phonons or spin–orbit coupling", "program": "our DFT code"}, "notes": ["The 4f electrons of Sm are held in the core, so every transition from or to them is missing, and the real crystal can absorb light below these onsets.", "The onsets share the error of HSE06's gap. In our tests on six semiconductors with 4f electrons in the core, HSE06's gap was narrower than the measured one, mostly an edge of absorption, by 0.35 eV on average and by up to 0.6.", "The remaining notes are on the crystal's structure and ground state.", "Sm is calculated as trivalent, with its 4f electrons held in the core, so their moment and levels are left out. Its PAW file is pslibrary's, regenerated with an added f projector that was set by agreement with VASP.", "Sm's empty 4f level may really lie below the conduction band, and narrow the gap.", "The gap in r²SCAN is typically 20 to 30% too narrow, by our tests.", "The ground state's values with spin–orbit coupling are our DFT code's without it, plus the changes that VASP finds in r²SCAN, since our DFT code can't add it with our PAW files that hold 4f electrons in the core."], "caution": "Some of these results are doubtful; see the notes after them.", "structure": {"cell": {"a": 12.027, "b": 8.163, "c": 7.53}, "sites": [["Sm", "8d", 0.1791, 0.0013, 0.0139], ["Th", "4c", 0.4911, 0.25, 0.0777], ["S", "4c", 0.2179, 0.25, 0.2958], ["S", "4c", 0.3145, 0.25, 0.8246], ["S", "4c", 0.4993, 0.25, 0.4613], ["S", "8d", 0.1034, 0.0435, 0.6603]], "relaxed_in": "r²SCAN", "starting_structure": "a calculated one from the Materials Project"}, "values": {"refractive_index_at_long_wavelengths": 2.67, "electronic_permittivity": 7.12, "refractive_index_at_589_nm": 2.86, "refractive_index_at_589_nm_by_polarisation": {"along a": 2.86, "along b": 2.88, "along c": 2.83}, "birefringence_at_long_wavelengths": 0.038, "birefringence_at_589_nm": 0.055, "abbe_number": null, "onset_of_direct_absorption_at_1_per_μm_eV": 2.67, "onset_above_band_gap_eV": 0.37, "onset_of_direct_absorption_at_10_per_μm_eV": 3.61, "direct_absorption_at_589_nm_per_μm": 0, "efficiency_of_an_ideal_solar_cell_0.5_μm_thick_by_direct_absorption_percent": 9.5}, "ground_state": {"method": "r²SCAN", "program": "our DFT code", "energy_above_hull_meV_per_atom": 9, "magnetic_order_without_4f_moments": "none"}, "notes_on_the_results": {"notes": ["Every transition is moved up by 0.49 eV, which makes the least direct gap 2.30 eV, as in HSE06. That is also its band gap.", "The transition across r²SCAN's least direct gap, at Γ, is weak: its Kane energy 2|p|²/m is 0.07 eV, as a mean over polarisations (0.11 along a, 0.00 along b and 0.09 along c). That is summed over the 2 transitions within about 0.03 eV of the lowest. The first transition at that point whose mean Kane energy is 1 eV or more lies 1.57 eV higher.", "Direct absorption that is under 1 per μm, but can still matter in a thick piece, begins at the least direct gap of 2.30 eV.", "Some polarisation reaches 1 per μm at 2.47 eV, and at 2.84 eV all of them do, a spread of 0.37 eV. By axis, it is first reached at 2.76 eV along a, 2.47 eV along b and 2.84 eV along c. In between, the strongest absorption falls back to 2.0 per μm, at 2.81 eV.", "Up to 9 eV, the mean ε₂, smoothed, has a peak of 12 at 5.2 eV.", "The mean index rises by 0.1773 from 656 to 486 nm, for an Abbe number of 10.5, which doesn't count, since the crystal absorbs at or near those wavelengths.", "Sunlight (AM1.5G) offers 9.0 mA/cm² above the band gap of 2.30 eV, of which a film 500 nm thick on a mirror, with no reflection at its front, absorbs 5.2. With only the radiative loss of a perfect absorber with that gap, a film's efficiency would be 9.5%.", "Spin–orbit coupling, which is left out, narrows the least direct gap by an estimated 0.09 eV, and may move the onsets by as much."], "on_the_method": {"known_error": "We have no test with 4f electrons held in the core, and in our tests on 54 other crystals with direct gaps over 1.2 eV, it missed the refractive index measured below the gap by 3% on average."}}, "run_times": {"this_property": ["Our DFT code, HSE06 single point with band energies (32 atoms, 18 k-points, bands at 6 k-points): 8.4 min on 32 vCPUs (AMD EPYC).", "Our DFT code, r²SCAN single point with independent-particle optics (32 atoms, 24 k-points, 225 empty bands): 13 min on 16 vCPUs (AMD EPYC).", "Our DFT code, r²SCAN single point with independent-particle optics (32 atoms, 24 k-points, 1 k-point for the optics, 142 empty bands): 84 s on 4 vCPUs (AMD EPYC).", "Together these used 8.1 vCPU-hours."]}}